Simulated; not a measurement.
{"formula": "Ag2HgGeSeS3", "space_group": "Cm", "property": "Raman spectrum", "method": {"name": "harmonic modes at Γ, from force constants, Born charges and Raman tensors by perturbation theory in r²SCAN, with Placzek's formula for a powder's areas at 532 nm and 300 K, off resonance", "program": "The DFT code, with our own scripts for the modes, their symmetries and their areas", "known_error": "In our tests on 40 insulators, half of 110 measured Raman lines were met within 1.4%, and nine in ten within 7%."}, "notes": ["Strongest means of largest area. Widths aren't calculated, and a narrow line may stand taller.", "Stability away from Γ wasn't calculated.", "The values leave out spin–orbit coupling.", "The remaining notes are on the crystal's structure and ground state.", "The ground state's two gaps alone don't show whether spin–orbit coupling has inverted the bands.", "r²SCAN puts Cu's and Ag's filled d levels too high, so such a compound's gap is typically 0.6 to 1.1 eV too narrow, and can close."], "caution": "Some of these results are doubtful; see the notes after them.", "structure": {"cell": {"a": 8.126, "b": 7.978, "c": 7.123, "beta": 124.17}, "sites": [["Ag", "4b", 0, 0.2253, 0], ["Hg", "2a", 0.4688, 0, 0.4895], ["Ge", "2a", 0.9711, 0, 0.4808], ["Se", "2a", 0.3238, 0, 0.7404], ["S", "2a", 0.8569, 0, 0.7018], ["S", "4b", 0.369, 0.2762, 0.2513]], "relaxed_in": "r²SCAN", "starting_structure": "a calculated one from the Open Quantum Materials Database"}, "values": {"lines_allowed_by_symmetry": 21, "strongest_line_cm-1": null, "strongest_line_percent_of_area": null, "strongest_line_efficiency_1e-9_per_cm_per_sr": null, "total_efficiency_1e-9_per_cm_per_sr": null, "lines": [{"frequency_cm-1": 19, "symmetry": "A″", "area_percent_of_strongest": null, "kinetic_energy_and_motion": "Hg 46%, Ag 41%"}, {"frequency_cm-1": 25, "symmetry": "A′", "area_percent_of_strongest": null, "kinetic_energy_and_motion": "Ag 47%, Hg 41%"}, {"frequency_cm-1": 42, "symmetry": "A′", "area_percent_of_strongest": null, "kinetic_energy_and_motion": "Hg 60%, Ge 17%"}, {"frequency_cm-1": 43, "symmetry": "A″", "area_percent_of_strongest": null, "kinetic_energy_and_motion": "Ag 84%"}, {"frequency_cm-1": 57, "symmetry": "A′", "area_percent_of_strongest": null, "kinetic_energy_and_motion": "Ag 85%"}, {"frequency_cm-1": 63, "symmetry": "A″", "area_percent_of_strongest": null, "kinetic_energy_and_motion": "Ag 83%"}, {"frequency_cm-1": 108, "symmetry": "A′", "area_percent_of_strongest": null, "kinetic_energy_and_motion": "Ag 34%, Se 26%, Ge 20%"}, {"frequency_cm-1": 109, "symmetry": "A″", "area_percent_of_strongest": null, "kinetic_energy_and_motion": "Ag 32%, Se 19%, Ge 17%"}, {"frequency_cm-1": 127, "symmetry": "A′", "area_percent_of_strongest": null, "kinetic_energy_and_motion": "Ag 39%, Ge 19%, Se 17%"}, {"frequency_cm-1": 153, "symmetry": "A″", "area_percent_of_strongest": null, "kinetic_energy_and_motion": "Se 58%, Ge 18%"}, {"frequency_cm-1": 172, "symmetry": "A′", "area_percent_of_strongest": null, "kinetic_energy_and_motion": "Se 66%"}, {"frequency_cm-1": 214, "symmetry": "A″", "area_percent_of_strongest": null, "kinetic_energy_and_motion": "S 87%"}, {"frequency_cm-1": 220, "symmetry": "A′", "area_percent_of_strongest": null, "kinetic_energy_and_motion": "S 80%"}, {"frequency_cm-1": 225, "symmetry": "A″", "area_percent_of_strongest": null, "kinetic_energy_and_motion": "S 89%"}, {"frequency_cm-1": 232, "symmetry": "A′", "area_percent_of_strongest": null, "kinetic_energy_and_motion": "S 52%, Se 29%, Ge 16%"}, {"frequency_cm-1": 253, "symmetry": "A′", "area_percent_of_strongest": null, "kinetic_energy_and_motion": "S 46%, Ge 34%, Se 18%"}, {"frequency_cm-1": 259, "symmetry": "A′", "area_percent_of_strongest": null, "kinetic_energy_and_motion": "S 92%"}, {"frequency_cm-1": 263, "symmetry": "A″", "area_percent_of_strongest": null, "kinetic_energy_and_motion": "S 90%"}, {"frequency_cm-1": 343, "symmetry": "A′", "area_percent_of_strongest": null, "kinetic_energy_and_motion": "S 90%; stretches Ge–S"}, {"frequency_cm-1": 345, "symmetry": "A″", "area_percent_of_strongest": null, "kinetic_energy_and_motion": "S 70%, Ge 30%; stretches Ge–S"}, {"frequency_cm-1": 367, "symmetry": "A′", "area_percent_of_strongest": null, "kinetic_energy_and_motion": "S 67%, Ge 32%; stretches Ge–S"}], "optical_modes_by_where_symmetry_allows_them": {"Raman and infrared": "12A′ + 9A″"}, "mean_electronic_permittivity": 8.5}, "ground_state": {"method": "r²SCAN", "program": "dft", "energy_above_hull_meV_per_atom": 14, "magnetic_order": "none"}, "notes_on_the_results": {"notes": ["In r²SCAN the least direct gap is only 0.43 eV, which is too small for us to rely on a response of third order. So the lines' areas are unsettled, and nothing that rests on them counts as a value.", "Its lines under 50 cm⁻¹ aren't counted among the strongest, in the shares or in the efficiencies. They lie close to the laser's own line, and their areas go nearly as the inverse square of an unsure frequency. As calculated, and in percent of the strongest line above 50 cm⁻¹, those areas are 26 at 19, 112 at 25, 90 at 42 and 40 at 43 cm⁻¹.", "By the unsettled areas, the line of largest area above 50 cm⁻¹, at 343 cm⁻¹ and of symmetry A′, has an efficiency of 9130 × 10⁻⁹ per cm and steradian, and 22% of the area of all the transverse lines above 50 cm⁻¹. Together, they have 42196 in the same unit.", "With a least direct gap of only 0.43 eV in r²SCAN, the Raman strengths are rough, and in our test a gap of 1.2 eV gave ZnO the wrong strongest line. They grow fast as a gap narrows, so any error in the gap shows in them, and a laser of 2.33 eV that is near the real gap, or above it, gives other strengths, by resonance.", "The lowest frequency is too near zero to tell whether the crystal would distort, since for such a vibration a real one under 20 cm⁻¹ can't be told from an imaginary one.", "Polar modes are given at their transverse frequencies, with only the Raman area that is scattered within about 15 cm⁻¹ of those. Their longitudinal and oblique waves scatter at other frequencies, up to 384 cm⁻¹, and are left out of the lines, the total and the shares."]}, "run_times": {"this_property": ["r²SCAN DFPT Γ-point phonons, permittivity and Born charges with their ground state (8 atoms, 200 k-points, further k-points of its own for the field's response): 87 s on 16 vCPUs (AMD EPYC).", "r²SCAN DFPT Raman tensors and χ⁽²⁾ with their ground state (8 atoms, 4×4×4 k-mesh, 384-point k-mesh for the density and further k-points of its own for the field's response): 12 min on 16 vCPUs (AMD EPYC).", "Together these used 3.7 vCPU-hours."]}}